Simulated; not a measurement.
{"film": "amorphous TiO₂", "guest": "Na", "charge": "+1", "method": "Plane-wave PAW DFT in our DFT code, at Γ, in fixed periodic cells with one added atom of the guest. Many starts were proposed by a learned potential, and r²SCAN found every structure here, with a cutoff of 330 eV, coarse grids and a held total spin. Energies are single points at those structures, with a free spin and the program's search for lower electronic states, in r²SCAN, r²SCAN+rVV10 and PBEsol at 570 eV, and in HSE06 and DD-PBE0 at 510 eV. (The cutoffs are smooth, and the program's warnings quote their upper ends, 10% higher.) Another method may prefer another site, spin or path than r²SCAN's. DD-PBE0 is PBE0 with 1/ε∞ of exact exchange, here 0.18. A full shell with a wide gap was tested for a magnetic state only in r²SCAN. There is no spin–orbit coupling, and no thermal or zero-point term. A cell's highest filled and lowest empty Kohn–Sham levels are given where they lie at the guest, shifted for its images, which can put them outside the gap.", "cells": "The film is modelled by 6 periodic cells, with no surface, which were chosen from 8 for a low energy and a wide gap. First the learned potential PET-MAD-S 1.6 quenched them from the melt at a median rate of about 50 K/ps, with springs to keep hot anions from pairing. r²SCAN, in an earlier build of our DFT code, then aged each by keeping whichever of over 100 local disturbances lowered it, and r²SCAN+rVV10 relaxed it to zero stress. This record uses 3 of them.", "check_against_measurements": "This film and charge haven't been checked. In the method's main check, which it missed, singly charged ions' barriers in SiO₂ and As₂Se₃ were about a quarter too low. Six looser comparisons were from 56% too low to 31% too high, and four disputed or doubtful measurements were missed by factors of 2 to 9.", "known_errors": "Cells' barriers scatter by a median 21% of their mean. A missed chain leaves a barrier too high, and a missed site too low. Searched twice as hard from another seed, 11 barriers under 2.8 eV moved by a mean of 7% (37% at worst). Higher ones are usually too high: 11 moved by a mean of 12% (39% at worst), mostly downwards. The RPA, at r²SCAN's structures, differed from 113 full shells' barriers by a mean of 4%, and VASP's r²SCAN from 14 barriers by 1%. In cells four times as large, 9 barriers at charge +1 moved by a mean of 1.4%, and 3 other saddles weren't found again. Real films have rarer and deeper traps, and other defects, than a few small cells do.", "film_alone": {"atoms_in_a_cell": {"O": 72, "Ti": 36}, "density_g_per_cm3": 3.83, "r²SCAN_permittivity_at_Γ_as_a_median_of_three_cells": {"static": 33.0, "optical": 5.44}, "gap_at_Γ_eV": {"r²SCAN": 3.01, "r²SCAN+rVV10": 3.01, "PBEsol": 2.63, "HSE06": 4.2, "DD-PBE0": 4.3}}, "definitions": "A cell's barrier is the highest top on the lowest chain of hops found that takes the guest from its lowest site to a site at least 10 Å away, and counts from the lowest site. The search, in r²SCAN, pulled the guest from the low sites in many directions, ran elastic bands between some of them, converged the saddles that mattered, and relaxed to both sides of each. The other methods were run only at the first site and r²SCAN's one or two highest tops, so they can miss their own highest. It's that atom's own barrier, with no field and no other defect. The charge is the whole cell's, and the barrier has no correction for its images. The film's strain energy is that of its atoms as they stand, with the guest taken away, over the untouched film. Its lasting change compares the last site with the first, each emptied and relaxed. Two of the film's atoms count as bonded up to 0.33 Å over their covalent radii's sum, unless both are Si, Ge, B or P and they share two or more N, O or C neighbours. A bond is listed as broken or made only if their distance also changes by over 0.5 Å, and a metal's contacts with metals, Si or Ge aren't listed.", "this_charge's_mean_energy_over_the_stablest_at_mid-gap_eV": {"r²SCAN": 0.0, "HSE06": 0.0}, "mean_barrier_eV": {"r²SCAN+rVV10": 2.44, "PBEsol": 2.18, "HSE06": 2.31, "DD-PBE0": 2.34}, "methods_spread_percent_of_r²SCAN's": 11, "methods_agree_on_the_cells'_order": true, "rates": {"about": "log₁₀ of the rate a second of such a move, from each method's mean barrier, with an assumed prefactor of 10¹³ a second, no field, and the film and the charge unchanged. An error of 0.2 eV is 1.5 powers of ten at 400 °C.", "100 °C": {"r²SCAN": -19.7, "r²SCAN+rVV10": -20.0, "PBEsol": -16.4, "HSE06": -18.2, "DD-PBE0": -18.6, "r²SCAN's_slowest_and_fastest_cells": [-28.6, -6.3]}, "400 °C": {"r²SCAN": -5.1, "r²SCAN+rVV10": -5.3, "PBEsol": -3.3, "HSE06": -4.3, "DD-PBE0": -4.5, "r²SCAN's_slowest_and_fastest_cells": [-10.0, 2.3]}}, "by_cell": {"cell 1": {"search": "4 paths that a learned potential proposed, 241 pulls and 16 bands met 68 sites and 28 converged saddles, in 8,111 force calls, of which the last 4,590 gained little or nothing.", "barrier_eV": {"PBEsol": 2.8, "HSE06": 3.06, "DD-PBE0": 3.06}, "r²SCAN": {"lowest_site": {"film's_bonds_changed": "none", "neighbours_Å": "O 2.25, O 2.27, O 2.36, O 2.60, O 2.78, O 2.88", "guest's_Bader_charge_e": 0.9, "cell's_moment_μB": 0, "film's_strain_energy_eV": 0.3, "atoms_within_3.6_Å_of_the_guest_xyz": "O -0.57 -0.84 -2.01; O 0.54 -1.41 1.70; O 1.97 1.30 0.00; O -0.33 2.32 1.14; O -2.71 0.50 0.36; O -1.41 2.02 -1.49; O -1.93 -1.21 2.17; O 1.13 0.78 2.85; Ti 1.13 3.05 0.43; Ti -1.44 0.56 -2.90; Ti -2.24 2.46 0.17; O 2.85 -0.63 -1.65; Ti -0.22 -0.82 3.25; Ti 3.09 0.92 1.55"}, "highest_top": {"distance_from_the_lowest_site_Å": 4.6, "film's_bonds_changed_since_then": "none", "neighbours_Å": "O 1.97, O 2.03, O 2.07, O 2.68, O 2.76, O 2.81", "guest's_Bader_charge_e": 0.85, "cell's_moment_μB": 0, "film's_strain_energy_eV": 1.54}, "hops": [{"top_eV": 1.61, "neighbours_at_the_top_Å": "O 2.11, O 2.13, O 2.17, O 2.44, O 2.77, O 2.81, O 2.83", "next_site_eV": 1.27, "guest_moves_Å": 4.0, "film's_largest_move_Å": 0.2, "lesser_sites_passed": 1}, {"neighbours_at_the_top_Å": "O 1.97, O 2.03, O 2.07, O 2.68, O 2.76, O 2.81", "next_site_eV": 0.96, "neighbours_there_Å": "O 2.26, O 2.28, O 2.35, O 2.38, O 2.43, O 2.44, O 2.83", "guest_moves_Å": 4.0, "film's_largest_move_Å": 0.2}, {"top_eV": 2.5, "neighbours_at_the_top_Å": "O 2.00, O 2.01, O 2.32, O 2.38, O 2.44, O 2.72", "next_site_eV": 2.32, "neighbours_there_Å": "O 2.01, O 2.05, O 2.25, O 2.32, O 2.37, O 2.40, O 2.87, O 2.92", "guest_moves_Å": 4.1, "film's_largest_move_Å": 0.6}], "film's_bonds_changed_at_the_end": {"broken": {"Ti–O": 2}, "made": {"Ti–O": 2}}, "lasting_change_in_the_film_eV": 0.0}}, "cell 2": {"search": "157 pulls and 11 bands met 40 sites and 10 converged saddles, in 3,918 force calls, of which the last 3,652 gained little or nothing.", "barrier_eV": {"r²SCAN+rVV10": 2.76, "PBEsol": 2.53, "HSE06": 2.64, "DD-PBE0": 2.65}, "r²SCAN": {"lowest_site": {"film's_bonds_changed": "none", "neighbours_Å": "O 2.16, O 2.26, O 2.31, O 2.33, O 2.40, O 2.78", "guest's_Bader_charge_e": 0.88, "cell's_moment_μB": 0, "film's_strain_energy_eV": 0.35}, "highest_top": {"distance_from_the_lowest_site_Å": 6.9, "film's_bonds_changed_since_then": {"broken": {"Ti–O": 3}}, "neighbours_Å": "O 2.04, O 2.11, O 2.15, O 2.44, Ti 2.58, O 2.65, O 2.72, O 2.88", "guest's_Bader_charge_e": 0.86, "cell's_moment_μB": 0, "film's_strain_energy_eV": 1.16}, "hops": [{"top_eV": 1.65, "neighbours_at_the_top_Å": "O 2.16, O 2.22, O 2.23, O 2.50, O 2.55, O 2.71, O 2.83", "next_site_eV": 0.81, "neighbours_there_Å": "O 2.27, O 2.32, O 2.34, O 2.38, O 2.50, O 2.57, O 2.65, O 2.84", "guest_moves_Å": 4.7, "film's_largest_move_Å": 0.2, "lesser_sites_passed": 1}, {"neighbours_at_the_top_Å": "O 2.04, O 2.11, O 2.15, O 2.44, Ti 2.58, O 2.65, O 2.72, O 2.88", "next_site_eV": 0.8, "neighbours_there_Å": "O 2.24, O 2.30, O 2.35, O 2.36, O 2.40, O 2.47", "guest_moves_Å": 5.2, "film's_largest_move_Å": 0.4, "lesser_sites_passed": 1}, {"top_eV": 1.07, "neighbours_at_the_top_Å": "O 2.11, O 2.16, O 2.19, O 2.65, O 2.75, O 2.78", "next_site_eV": 0.0, "neighbours_there_Å": "O 2.16, O 2.26, O 2.31, O 2.33, O 2.40, O 2.78", "guest_moves_Å": 2.6, "film's_largest_move_Å": 0.3}], "film's_bonds_changed_at_the_end": "none", "lasting_change_in_the_film_eV": 0.0}}, "cell 3": {"search": "443 pulls and 29 bands met 86 sites and 26 converged saddles, in 10,993 force calls, of which the last 3,865 gained little or nothing.", "barrier_eV": {"r²SCAN": 1.43, "r²SCAN+rVV10": 1.46, "PBEsol": 1.21, "HSE06": 1.24, "DD-PBE0": 1.31}, "r²SCAN": {"lowest_site": {"film's_bonds_changed": "none", "neighbours_Å": "O 2.32, O 2.36, O 2.47, O 2.55, O 2.65, O 2.66, O 2.75", "guest's_Bader_charge_e": 0.89, "cell's_moment_μB": 0, "film's_strain_energy_eV": 0.46}, "highest_top": {"distance_from_the_lowest_site_Å": 6.8, "film's_bonds_changed_since_then": {"broken": {"Ti–O": 3}, "made": {"Ti–O": 2}}, "neighbours_Å": "O 2.09, O 2.24, O 2.33, O 2.35, O 2.35, O 2.43, Ti 2.62, O 2.91", "guest's_Bader_charge_e": 0.87, "cell's_moment_μB": 0, "film's_strain_energy_eV": 1.44}, "hops": [{"top_eV": 1.08, "neighbours_at_the_top_Å": "O 2.05, O 2.15, O 2.26, O 2.51, O 2.69, O 2.82", "next_site_eV": 0.11, "neighbours_there_Å": "O 2.17, O 2.26, O 2.38, O 2.44, O 2.67, O 2.72, O 2.83, Ti 2.99", "guest_moves_Å": 4.3, "film's_largest_move_Å": 0.8}, {"top_eV": 1.11, "neighbours_at_the_top_Å": "O 2.11, O 2.13, O 2.13, O 2.52, O 2.78, O 2.86", "next_site_eV": 0.89, "neighbours_there_Å": "O 2.15, O 2.17, O 2.20, O 2.26, O 2.27, O 2.56", "guest_moves_Å": 4.2, "film's_largest_move_Å": 1.2, "lesser_sites_passed": 2}, {"top_eV": 1.43, "neighbours_at_the_top_Å": "O 2.09, O 2.24, O 2.33, O 2.35, O 2.35, O 2.43, Ti 2.62, O 2.91", "next_site_eV": 0.04, "neighbours_there_Å": "O 2.18, O 2.22, O 2.30, O 2.31, O 2.36, O 2.40, O 2.72", "guest_moves_Å": 4.3, "film's_largest_move_Å": 1.2, "lesser_sites_passed": 3}, {"top_eV": 0.94, "next_site_eV": 0.39, "neighbours_there_Å": "O 2.14, O 2.17, O 2.19, O 2.27, O 2.56, O 2.76", "guest_moves_Å": 3.3, "film's_largest_move_Å": 0.6}], "film's_bonds_changed_at_the_end": {"broken": {"Ti–O": 3}, "made": {"Ti–O": 2}}, "lasting_change_in_the_film_eV": 0.22}}}, "doubts": ["Some of these results are doubtful; see the notes after them."], "notes_on_the_results": {"doubts": ["In cell 3 the guest leaves the film damaged, so a lower way probably exists, which may be a collective one."]}, "run_times": ["further relaxations at one charge, in r²SCAN at the searches' cutoff, in our DFT code, 3 runs (109 atoms): 948 to 1,509 s each on 8 vCPUs (AMD EPYC, Intel Xeon).", "a stretch of the search for hops, in r²SCAN at the searches' cutoff, in our DFT code, 9 runs (109 atoms): 2,914 to 7,559 s each on 8 vCPUs (AMD EPYC, Intel Xeon).", "searches for saddles and their ends with a learned potential, and not DFT, 2 runs (109 atoms): 215 to 300 s each on one shared H100.", "saddles from proposed paths, in r²SCAN at the searches' cutoff, in our DFT code (109 atoms): 1,978 s on 8 vCPUs (Intel Xeon).", "single points in r²SCAN, with the search for lower states, in our DFT code, 8 runs (108 to 109 atoms): 150 to 524 s each on 8 vCPUs (AMD EPYC, AMD EPYC 9755, Intel Xeon, Intel Xeon 6975P-C).", "single points in r²SCAN, then r²SCAN+rVV10, then PBEsol, with the search for lower states, in our DFT code, 6 runs (109 atoms): 144 to 248 s each on 8 vCPUs (AMD EPYC, AMD EPYC 9755, Intel Xeon).", "single points in HSE06, then DD-PBE0, with the search for lower states, in our DFT code, 5 runs (109 atoms): 14 to 25 s each on one H200.", "relaxations of the film with the guest taken out, in r²SCAN at the searches' cutoff, in our DFT code, 3 runs (108 atoms): 126 to 222 s each on 4 vCPUs (AMD EPYC, AMD EPYC 9755).", "single point with r²SCAN, then the RPA, in our DFT code, 2 runs (109 atoms): 32 to 38 s each on one H200.", "bands that could complete a lower chain, in r²SCAN at the searches' cutoff, in our DFT code, 2 runs (109 atoms): 41 to 67 s each on one H100.", "a stretch of the search for hops, in r²SCAN at the searches' cutoff, in our DFT code (109 atoms): 391 s on one H100.", "single points in HSE06, then DD-PBE0, with the search for lower states, in our DFT code (109 atoms): 20 s on one H100."]}